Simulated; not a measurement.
{"formula": "C18H24CuN12O10V2", "space_group": "P-1", "property": "Bader charges", "method": {"name": "r²SCAN+rVV10, with Bader's analysis of the density", "program": "our DFT code", "known_error": "In our tests on over 100 crystals, our DFT code's and VASP's mean charges of an element differed by 0.01 e in the median, and by about 0.3 e at most, in perchlorates, where our DFT code's match a calculation with all the electrons."}, "notes": ["Sites are numbered by element in the order of the structure's list, and are given only where an element's atoms differ by 0.05 e or more.", "A Bader charge is not an oxidation state: in a salt it's usually smaller, and in an alloy it also counts how the atoms share the space.", "Our own script averages the atoms' charges, and gives any maximum of the density on a bond between two like atoms of a non-metal or metalloid to those atoms.", "The remaining notes are on the crystal's structure and ground state.", "Without a U, the gap in r²SCAN+rVV10 of a compound with moments on an open d shell can be several times too narrow.", "r²SCAN+rVV10 can choose the wrong magnetic order, or give one to a crystal that really has none."], "caution": "The crystal's structure or ground state is in some doubt; see the notes after the results.", "structure": {"cell": {"a": 8.289, "b": 8.825, "c": 9.871, "alpha": 86.71, "beta": 66.51, "gamma": 88.26}, "sites": [["Cu", "1a", 0, 0, 0], ["V", "2i", 0.1773, 0.2169, 0.6071], ["C", "2i", 0.0305, 0.1728, 0.2396], ["C", "2i", 0.0885, 0.3172, 0.0411], ["C", "2i", 0.0977, 0.4064, 0.1467], ["C", "2i", 0.316, 0.8497, 0.042], ["C", "2i", 0.374, 0.4621, 0.6953], ["C", "2i", 0.3739, 0.9296, 0.8158], ["C", "2i", 0.4568, 0.732, 0.3952], ["C", "2i", 0.4685, 0.5123, 0.2971], ["C", "2i", 0.4903, 0.8197, 0.9623], ["O", "2i", 0.0094, 0.6891, 0.4341], ["O", "2i", 0.0819, 0.1485, 0.7746], ["O", "2i", 0.1116, 0.4148, 0.5829], ["O", "2i", 0.1944, 0.0703, 0.4728], ["O", "2i", 0.353, 0.0846, 0.4989], ["N", "2i", 0.0467, 0.1719, 0.1007], ["N", "2i", 0.0614, 0.3127, 0.2707], ["N", "2i", 0.2456, 0.9188, 0.9492], ["N", "2i", 0.3644, 0.6358, 0.3542], ["N", "2i", 0.3827, 0.324, 0.6342], ["N", "2i", 0.476, 0.1292, 0.1803], ["H", "2i", 0.0056, 0.9218, 0.6802], ["H", "2i", 0.0415, 0.3398, 0.3766], ["H", "2i", 0.1089, 0.3455, 0.9281], ["H", "2i", 0.1247, 0.5253, 0.1448], ["H", "2i", 0.2367, 0.828, 0.158], ["H", "2i", 0.2332, 0.6484, 0.3731], ["H", "2i", 0.2569, 0.5318, 0.7284], ["H", "2i", 0.3629, 0.9754, 0.7161], ["H", "2i", 0.3578, 0.1252, 0.2688], ["H", "2i", 0.4061, 0.8383, 0.4457], ["H", "2i", 0.4091, 0.2305, 0.0057], ["H", "2i", 0.4229, 0.4185, 0.2572]], "relaxed_in": "r²SCAN+rVV10", "starting_structure": "a measured one from the Crystallography Open Database"}, "values": {"mean_charges_e": {"Cu": 1.2, "V": 2.18, "C": 0.62, "O": -0.64, "N": -1.33, "H": 0.23}, "charges_of_unlike_sites_e": {"C1": 1.06, "C2": 0.42, "C3": 0.37, "C4": 0.43, "C5": 0.43, "C6": 1.07, "C7": 1.07, "C8": 0.4, "C9": 0.37, "O1": -0.61, "O2": -0.9, "O3": -0.54, "O4": -0.57, "O5": -0.57, "N1": -1.3, "N2": -1.37, "N3": -1.29, "N4": -1.36, "N5": -1.32, "N6": -1.35, "H1": 0.17, "H2": 0.54, "H3": 0.11, "H4": 0.12, "H5": 0.11, "H6": 0.54, "H7": 0.11, "H8": 0.17, "H9": 0.51, "H10": 0.18, "H11": 0.12, "H12": 0.11}, "mean_basin_volumes_Å3": {"Cu": 9.5, "V": 7.1, "C": 10.6, "O": 14.4, "N": 13.6, "H": 5.1}}, "ground_state": {"method": "r²SCAN+rVV10", "program": "our DFT code", "energy_above_hull_meV_per_atom": 336, "magnetic_order": "ferromagnetic", "kind_of_order_is_decided_in_this_method": false}, "notes_on_the_results": {"notes": ["The basins leave out 3% of the cell, where the density is under 0.001 electrons per bohr³.", "The remaining notes are on the crystal's structure and ground state.", "The magnetic order is undecided, since the lowest states are too close to rank with confidence. The spins lie 8.3 Å or more apart and hardly couple, so they would be paramagnetic at all but the lowest temperatures."]}, "run_times": {"this_property": ["Our DFT code, r²SCAN+rVV10 single point with Bader charges (67 atoms, 80 k-points, spin-polarised): 1.8 min on 16 vCPUs (AMD EPYC)."]}}